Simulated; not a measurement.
{"formula": "Ca3AlP3", "space_group": "Pnma", "property": "point defect", "of": {"defect": "P on Al's site"}, "method": {"name": "r²SCAN supercell at one k-point, searched from several starting structures in PBEsol, corrected for its size, and set against HSE06's band edges", "program": "VASP 6.6.1, with our DFT code for the band edges and the permittivity, and pydefect 0.10.1 for the correction"}, "notes": ["Charges from +2 to −2 were calculated, in a supercell of 84 atoms whose images lie 12.0 Å apart. There, at one mean-value k-point, away from Γ, VASP relaxed 19 defect structures with PBEsol, and then, with r²SCAN, the best at each charge that the defect held. A relaxation stops, often at its first step in the second functional, once it is predicted to gain under 4 meV more in the first or 8 meV in the second, and that gain is counted. One that runs out of steps may have up to 50 meV left. The size correction (after Kumagai and Oba) uses a static permittivity of 15.0 to 16.9 by axis.", "The remaining notes are on the crystal's structure and ground state.", "The gap in r²SCAN is typically 20 to 30% too narrow, by our tests."], "caution": "Some of these results are doubtful; see the notes after them.", "structure": {"cell": {"a": 11.985, "b": 4.072, "c": 13.081}, "sites": [["Ca", "4c", 0.0716, 0.25, 0.1043], ["Ca", "4c", 0.2732, 0.25, 0.2902], ["Ca", "4c", 0.3548, 0.25, 0.001], ["Al", "4c", 0.0568, 0.25, 0.7027], ["P", "4c", 0.0414, 0.25, 0.3506], ["P", "4c", 0.0976, 0.25, 0.8822], ["P", "4c", 0.24, 0.25, 0.6271]], "relaxed_in": "r²SCAN", "starting_structure": "a calculated one from the Alexandria database"}, "values": {"host_band_gap_eV": 1.56, "stable_charges": [2, 1, 0, -1, -2], "transition_levels": [{"charges": "+2/+1", "above_valence_band_eV": 0.52, "below_conduction_band_eV": 1.04}, {"charges": "+1/0", "above_valence_band_eV": 0.72, "below_conduction_band_eV": 0.84}, {"charges": "0/-1", "above_valence_band_eV": 1.36, "below_conduction_band_eV": 0.19}, {"charges": "-1/-2", "above_valence_band_eV": 1.4, "below_conduction_band_eV": 0.16}], "formation_energy_with_fermi_level_at_valence_band_top_eV": {"+2": 0.57, "+1": 1.09, "0": 1.82, "-1": 3.18, "-2": 4.58}, "formation_energy_with_fermi_level_in_mid_gap_eV": 1.82, "growth_for_these_energies": {"favours_the_defect": "most", "chemical_potentials_from_elements_at_0_K_eV": {"P": -0.57, "Al": -1.24}, "in_equilibrium_with": ["solid Ca₃Al₂P₄ from the Materials Project", "solid CaP from the Materials Project"]}, "opposite_growth": {"chemical_potentials_from_elements_at_0_K_eV": {"P": -2.13, "Al": -0.14}, "in_equilibrium_with": ["solid CaAl₂ from the Materials Project", "solid Ca₃P₂ from OQMD"], "adds_to_formation_energy_eV": 2.66}, "unpaired_electrons": {"+2": 0, "+1": 1, "0": 0, "-1": 1, "-2": 0}, "capture_of_a_carrier": {"charge_before": 1, "captures": "electron", "zero_phonon_line_eV": 0.84, "relaxation_energy_eV": 0.51, "mean_phonon_energy_meV": 27, "huang_rhys_factor": 18.8, "classical_barrier_to_nonradiative_capture_eV": 0.05, "emission_peak_if_radiative_eV": null, "emission_width_at_300_K_eV": null}}, "ground_state": {"method": "r²SCAN", "program": "our DFT code", "energy_above_hull_meV_per_atom": 0, "magnetic_order": "none"}, "notes_on_the_results": {"notes": ["Aligned by the mean electrostatic potential, HSE06's valence-band top lies 0.27 eV below r²SCAN's, and its conduction-band bottom 0.09 eV above r²SCAN's, whose gap is 1.20 eV with the supercell's settings. Unless it is said below, a deep level stays put while those edges move, so its depth changes by that edge's shift.", "At a charge of +2, it has 4 P at 2.17 to 2.29 Å, where Al had 4 P at 2.40 to 2.45 Å. At a charge of +1, with one unpaired electron and 67% of the atoms' spin on three P, it has 4 P at 2.20 to 2.43 Å, where Al had 4 P at 2.40 to 2.45 Å. At a charge of 0, it has 3 P at 2.25 to 2.38 Å, where Al had 4 P at 2.40 to 2.45 Å (of which 1 P is now 2.98 Å away). At a charge of −1, with one unpaired electron and 37% of the atoms' spin on one P, it has 2 P at 2.19 to 2.25 Å, where Al had 4 P at 2.40 to 2.45 Å (of which 2 P are now 3.10 Å away), and lies 0.6 Å off the site. At a charge of −2, it has 3 P at 2.26 to 2.60 Å, where Al had 4 P at 2.40 to 2.45 Å (of which 1 P is now 3.58 Å away), and lies 0.8 Å off the site.", "At a charge of +1 the defect can capture an electron from the conduction-band bottom, which frees 0.84 eV. The atoms then move, by 3.3 amu^½ Å in mass-weighted distance, and give 0.51 eV to phonons, so the emission peaks at 0.32 eV. Of that relaxation, 0.11 eV is the correction for the cell's size, mostly for the ions' polarisation beyond it. The motion and its forces are only those within the cell. By the forces that set off that motion, the phonons' mean energy is 27 meV, and so the Huang–Rhys factor is 19. That makes the band 0.28 eV wide at half its height in the cold, and 0.40 eV at 300 K. The two states' parabolas cross 0.05 eV up, which is the classical barrier to capture without light. Any error in HSE06's gap passes into these energies. Stiff modes rule the phonons' mean energy, so the Huang–Rhys factor is a lower bound. By these energies so much of what the capture frees goes to phonons that it would hardly give light, so its peak and width are only for information. In our tests in GaN, this method's emission peaks were 0.15 to 0.9 eV too low.", "That near the conduction-band bottom, and at so high a charge, (−1/−2) may not lie in the gap at all, given the error of the correction for the cell's size.", "The charges +1 and −1 are stable by 0.10 eV at most, which is within this method's error, so they may not all be stable. Only the nearest neighbours are listed, so longer bonds may be left out.", "The remaining notes are on the crystal's structure and ground state.", "Learned potentials relaxed some other structures of this formula and put them higher, and DFT didn't calculate them, so one may still be lower."], "on_the_method": {"known_error": "This sort of defect wasn't checked systematically, but donors' levels deeper than 0.1 eV were 0.4 eV from measured ones on average, and anion vacancies' 0.6 eV; formation energies were 0.5 eV off for Schottky and Frenkel pairs, nearly all in halides, and a like calculation of neutral oxygen vacancies was 0.8 eV off."}}, "run_times": {"this_property": ["Our DFT code, r²SCAN single point (28 atoms, 20 k-points): 18 s on 4 vCPUs (AMD EPYC).", "Our DFT code, HSE06 single point (28 atoms, 24 k-points): 2.5 min on 32 vCPUs (AMD EPYC).", "Our DFT code, r²SCAN single point with band energies (28 atoms, 32 k-points, bands at 4 k-points): 25 s on 4 vCPUs (AMD EPYC).", "Our DFT code, r²SCAN DFPT Γ-point phonons, permittivity and Born charges with their ground state (28 atoms, 40 k-points, further k-points of its own for the field's response): 2.8 min on 16 vCPUs (AMD EPYC).", "pydefect, finite-size charge corrections, 19 runs: 2 to 3 s each on 4 vCPUs (AMD EPYC), summing to 47 s.", "Its runs, timed or not, include those on the perfect crystal, and any on an element, but not those behind its hull of competing phases."]}}